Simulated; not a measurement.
{"formula": "Na3OCl", "space_group": "Pm-3m", "property": "orbital make-up of the electronic states", "method": {"name": "r²SCAN, with Löwdin's projections of the states", "program": "our DFT code", "known_error": "In our tests on 61 crystals, our DFT code and VASP agreed within 0.05 eV on a centre and 1 point on a share nine times in ten, but another choice of orbitals often changes a share by 10 to 60% of itself, and typically moves a centre by 0.1 eV, or by 0.3 for an early metal's d and 0.7 for a metal's p."}, "notes": ["Our DFT code projects the states on free atoms' orbitals, made orthogonal by Löwdin's method, and our own script averages over energy, so counts and shares are approximate.", "A shell's centre is the mean energy of the middle 80% of its filled states, over all its element's atoms, and its marks are the means around their 10% and 90% points. Its count includes its share of the bonds, so a formally empty shell has one too.", "What a shell has below the lowest energy that is counted, as in the 2s bands of N, O and F, is left out, so its count can be short.", "Energies are from the valence-band top, and states are counted down to −12 eV. A shell may have gaps between its marks, so its centre is a mean and needn't be a level. Weight in a distant band can pull a mark far out, and the centre too.", "The shares of the highest filled and the lowest empty state are means over any states that are degenerate with them. Those within 0.3 eV can differ, since a flatter band nearby can outweigh that state.", "The remaining notes are on the crystal's structure and ground state.", "The gap in r²SCAN is typically 20 to 30% too narrow, by our tests."], "caution": "Some of these results are doubtful; see the notes after them.", "values": {"filled_shells": {"O 2p": {"electrons_per_atom": 5.4, "centre_eV": -0.28, "lower_mark_eV": -0.5, "upper_mark_eV": -0.1}, "Cl 3p": {"electrons_per_atom": 5.7, "centre_eV": -3.39, "lower_mark_eV": -3.7, "upper_mark_eV": -3.1}}, "shares_within_0.3_eV_of_the_valence_band_top_percent": {"O 2p": 93, "Cl 3p": 2, "the rest": 5}, "shares_within_0.3_eV_of_the_conduction_band_bottom_percent": {"O 2p": 2, "Cl 3p": 1, "the rest": 96}, "shares_of_the_highest_filled_state_percent": {"O 2p": 94, "Cl 3p": 2, "the rest": 4}, "shares_of_the_lowest_empty_state_percent": {"the rest": 100}}, "structure": {"cell": {"a": 4.466}, "sites": [["Na", "3c", 0, 0.5, 0.5], ["O", "1b", 0.5, 0.5, 0.5], ["Cl", "1a", 0, 0, 0]], "relaxed_in": "r²SCAN", "starting_structure": "a measured one from the Crystallography Open Database"}, "ground_state": {"method": "r²SCAN", "program": "our DFT code", "energy_above_hull_meV_per_atom": 7, "magnetic_order": "none"}, "notes_on_the_results": {"notes": ["The rest of the states lies in shells that aren't named, such as most elements' outer s, or in no orbital, as between the atoms. At the conduction-band bottom it is so large that the named shells are a poor description. Most metals' empty p shells aren't projected on, so their neighbours' counts and shares take in part of that weight."]}, "run_times": {"this_property": ["Our DFT code, r²SCAN single point with density of states (5 atoms, 6×6×6 k-mesh, 13×13×13 k-mesh for the density of states): 7 s on 4 vCPUs (AMD EPYC)."]}}